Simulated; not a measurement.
{"formula": "BaTiO3", "space_group": "P-3m1", "property": "elastic stiffness", "method": {"name": "r²SCAN, from the stresses under strains of about 1% with the atoms relaxed, at 0 K", "program": "dft", "known_error": "In our tests of r²SCAN on semiconductors and insulators without moments, the bulk modulus was typically 6% from the measured one (167 crystals), and the shear modulus 4%, mostly too high (57)."}, "notes": ["The constants are the independent ones, in Voigt's notation, with x along a and y in the plane of a and b.", "The first three moduli are a polycrystal's, as Hill's means of Reuss's and Voigt's bounds, and they give the sound speeds and the Debye temperature. The hydrostatic bulk modulus is a single crystal's, in the limit of zero pressure. The minimum conductivity is Cahill's estimate of what vibrations alone would carry in the same solid fully disordered, at high temperature, and isn't the crystal's.", "An elastically stable crystal can still have unstable vibrations.", "The remaining notes are on the crystal's structure and ground state.", "The crystal lies 35 meV per atom above another structure of this formula, a measured one (COD 9016624) in space group R3m.", "The gap in r²SCAN is typically 20 to 30% too narrow, by our tests."], "values": {"bulk_modulus_GPa": 148, "shear_modulus_GPa": 78.4, "young_modulus_GPa": 200, "poisson_ratio": 0.27, "elastically_stable": true, "elastic_constants_GPa": {"C11": 266, "C12": 91.0, "C13": 73.7, "C33": 325, "C44": 57.4, "C14": 5.0}, "density_g_per_cm3": 5.81, "hydrostatic_bulk_modulus_GPa": 148, "bulk_modulus_bounds_GPa": [148, 148], "shear_modulus_bounds_GPa": [75.2, 81.6], "universal_anisotropy_index": 0.43, "bulk_over_shear_modulus": 1.89, "young_moduli_along_x_y_z_GPa": [226, 226, 294], "linear_compressibilities_along_x_y_z_per_TPa": [2.39, 2.39, 2.0], "longitudinal_sound_speed_km_per_s": 6.59, "transverse_sound_speed_km_per_s": 3.67, "mean_sound_speed_km_per_s": 4.09, "debye_temperature_K": 514, "minimum_lattice_thermal_conductivity_W_per_m_K": 1.4}, "measured": ["Measured on BaTiO3 (P4mm): Poisson's ratio 0.325 (298 K).", "Measured on BaTiO3 (tetragonal, P4mm): Poisson's ratio 0.332 (polycrystal, 293 K).", "Measured on BaTiO3 (P4mm): Poisson's ratio 0.3 (ceramic, poled, 5.55 g/cm3).", "Measured on BaTiO3 (P4mm): Young's modulus 110 GPa.", "Measured on BaTiO3 (P4mm): Young's modulus 110 GPa (ceramic, poled).", "Measured on BaTiO3 (P4mm): Young's modulus 110 GPa (298 K, poled ceramic).", "Measured on BaTiO3 (P4mm): bulk modulus 174 GPa.", "Measured on BaTiO3 (tetragonal, P4mm): bulk modulus 177 GPa (293 K, polycrystal average from single-crystal data).", "Measured on BaTiO3 (P4mm): bulk modulus 161.92 GPa.", "Measured on BaTiO3 (tetragonal, P4mm): density 6.02 g/cm³ (calculated from crystal structure).", "Measured on BaTiO3 (P4mm): density 6.02 g/cm³ (300 K).", "Measured on BaTiO3 (P4mm): longitudinal speed of sound 5.5 km/s (sample density 5.6 g/cm3).", "Measured on BaTiO3 (P4mm): longitudinal speed of sound 5.47 km/s (thickness mode of piezoelectric plate).", "Measured on BaTiO3 (tetragonal, P4mm): shear modulus 67 GPa (polycrystal, 293 K, isotropic average from single-crystal data).", "Measured on BaTiO3 (tetragonal, P4mm): shear modulus 67 GPa (293 K, polycrystal average from single-crystal data).", "Measured on BaTiO3 (P4mm): transverse speed of sound 3.16 km/s (ceramic, poled, 90° cut to poling axis).", "Measured on BaTiO3 (P4mm): transverse speed of sound 2.9 km/s."], "structure": {"cell": {"a": 5.717, "c": 11.769}, "sites": [["Ba", "1a", 0, 0, 0], ["Ba", "2d", "1/3", "2/3", 0.2137], ["Ba", "2d", "1/3", "2/3", 0.5915], ["Ti", "1b", 0, 0, 0.5], ["Ti", "2c", 0, 0, 0.2771], ["Ti", "2d", "1/3", "2/3", 0.9069], ["O", "3e", 0.5, 0, 0], ["O", "6i", 0.1508, 0.8492, 0.3933], ["O", "6i", 0.168, 0.832, 0.807]], "relaxed_in": "r²SCAN", "starting_structure": "a calculated one from the Alexandria database"}, "ground_state": {"method": "r²SCAN", "program": "dft", "energy_above_hull_meV_per_atom": 35, "magnetic_order": "none"}, "run_times": {"this_property": ["r²SCAN relaxation in a fixed cell for the elastic constants, 5 runs (25 atoms, 75 k-points): from 11 s (2 steps) to 32 s (7 steps) on 16 vCPUs, summing to 2.0 min."]}}